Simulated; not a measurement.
{"formula": "Co5V2O8(OH)4", "space_group": "C2/m", "property": "electric field gradients and quadrupole couplings", "method": {"name": "r²SCAN+U (U = 2.3 eV on Co and 1 eV on V)", "program": "dft", "known_error": "In our tests on 74 crystals, none a known magnet or with a U, 83 quadrupole couplings lay typically 10% from the measured ones, but small ones can be far off, and in four salts with nearly degenerate d orbitals Fe's Mössbauer splittings were mostly 1.6 to 3 times too large."}, "notes": ["The gradients are for atoms at rest. Vzz is the tensor's principal value of largest size. A coupling is the size of eQVzz/h, for the isotope's tabulated quadrupole moment Q (Stone, IAEA, INDC(NDS)-0833, 2021). A site's number counts its element's sites in the structure's order.", "Our tests had no ²H. Where water or a CH₃, NH₃ or NH₄ group turns, a measured coupling is an average, and can be far smaller.", "The remaining notes are on the crystal's structure and ground state.", "In our tests on oxides, the gap in r²SCAN with a U missed measured ones by 0.5 eV on average, and was about as often too wide as too narrow.", "r²SCAN+U can choose the wrong magnetic order, or give one to a crystal that really has none."], "caution": "Some of these results are doubtful; see the notes after them.", "values": {"sites": {"Co1": {"Vzz_1e21_V_per_m2": 10.2, "asymmetry": 0.37, "isotope": "59Co", "quadrupole_coupling_size_MHz": 104, "highest_NQR_line_MHz": 21.9}, "Co2": {"Vzz_1e21_V_per_m2": 10.0, "asymmetry": 0.09, "isotope": "59Co", "quadrupole_coupling_size_MHz": 102, "highest_NQR_line_MHz": 21.8}, "Co3": {"Vzz_1e21_V_per_m2": 9.89, "asymmetry": 0.17, "isotope": "59Co", "quadrupole_coupling_size_MHz": 100, "highest_NQR_line_MHz": 21.5}, "V": {"Vzz_1e21_V_per_m2": -1.44, "asymmetry": 0.54, "Vzz_axis": "at 57° to its shortest bond (to O)", "isotope": "51V", "quadrupole_coupling_size_MHz": 1.81, "highest_NQR_line_MHz": 0.376}, "O1": {"Vzz_1e21_V_per_m2": 2.62, "asymmetry": 0.45, "isotope": "17O", "quadrupole_coupling_size_MHz": 1.62, "highest_NQR_line_MHz": 0.469}, "O2": {"Vzz_1e21_V_per_m2": 3.74, "asymmetry": 0.68, "isotope": "17O", "quadrupole_coupling_size_MHz": 2.32, "highest_NQR_line_MHz": 0.646}, "O3": {"Vzz_1e21_V_per_m2": 10.7, "asymmetry": 0.07, "isotope": "17O", "quadrupole_coupling_size_MHz": 6.63, "highest_NQR_line_MHz": 1.99}, "O4": {"Vzz_1e21_V_per_m2": -2.75, "asymmetry": 0.98, "isotope": "17O", "quadrupole_coupling_size_MHz": 1.7, "highest_NQR_line_MHz": 0.452}, "H": {"Vzz_1e21_V_per_m2": 4.14, "asymmetry": 0.02, "isotope": "2H", "quadrupole_coupling_size_MHz": 0.286, "highest_NQR_line_MHz": 0.216}}}, "structure": {"cell": {"a": 9.56, "b": 9.162, "c": 5.198, "beta": 98.53}, "sites": [["Co", "2a", 0, 0, 0], ["Co", "4g", 0, 0.3455, 0], ["Co", "4h", 0, 0.179, 0.5], ["V", "4i", 0.311, 0, 0.4462], ["O", "4i", 0.1256, 0, 0.3815], ["O", "4i", 0.3765, 0, 0.1549], ["O", "8j", 0.1051, 0.1735, 0.8632], ["O", "8j", 0.1304, 0.3491, 0.3736], ["H", "8j", 0.2058, 0.1693, 0.8596]], "relaxed_in": "r²SCAN+U (U = 2.3 eV on Co and 1 eV on V)", "starting_structure": "a guess, made by putting other elements into another crystal's structure, and relaxing or resizing it with learned potentials"}, "ground_state": {"method": "r²SCAN+U", "program": "dft", "energy_above_hull_meV_per_atom": 0, "magnetic_order": "ferrimagnetic", "kind_of_order_is_decided_in_this_method": false}, "notes_on_the_results": {"notes": ["By Löwdin's projections, V's d orbitals hold 3.22 electrons, and dxy + dx²−y² − (dxz + dyz)/2 − dz² is −0.03, with z along the axis of Vzz. These counts move charge from anions to cations, so they compare only between sites with like neighbours, and to about 0.03 electron. A positive imbalance makes Vzz more positive, but uneven p orbitals, which aren't counted, often outweigh it.", "The gradients are those of the magnetic state, whose order, uneven filling of the orbitals or slight distortion can give a site a gradient or an asymmetry that the structure's symmetry forbids. Where it makes a site's atoms differ, the largest is given. Vzz runs from −1.44 to −1.38 at V, from +2.52 to +2.62 at O1 and from −2.75 to +2.72 at O4. An NQR line leaves out the hyperfine field of that order, which would split it.", "Where the asymmetry is near 1, Vzz's sign and axis say little.", "The remaining notes are on the crystal's structure and ground state.", "The magnetic order is undecided, since the lowest states are too close to rank with confidence.", "The gap depends on the order: in r²SCAN+U and on the same k-points, another state, with opposed spins and no net moment, has a gap that is 0.05 eV wider.", "The electrons with a U may settle in several states, and this is the lowest that a search found in this cell."]}, "run_times": {"this_property": ["r²SCAN+U single point with electric field gradients (23 atoms, 192 k-points, spin-polarised): 2.5 min on 16 vCPUs (Intel Xeon).", "r²SCAN+U single point (23 atoms, 192 k-points, spin-polarised): 3.2 min on 16 vCPUs (Intel Xeon).", "Together these used 91 vCPU-minutes."]}}